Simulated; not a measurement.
{"formula": "C9H10O4", "space_group": "P-1", "property": "band gap under pressure", "method": {"name": "r²SCAN+rVV10, from cells of slightly less and more volume with the shape and atoms relaxed, at 0 K", "program": "dft", "known_error": "In our tests of r²SCAN on nine mostly stiff crystals without moments, the gap's dE/d ln V was on average 1.0 eV from the measured one and its dE/dP 7 meV per GPa, though a soft crystal's error per GPa can be many times that."}, "notes": ["Its molecules, chains or layers are only weakly bound to one another, so the modulus, and any slope per GPa, is rough.", "The remaining notes are on the crystal's structure and ground state.", "In a crystal of molecules, the gap in r²SCAN+rVV10 was typically 35 to 45% narrower than by G₀W₀ in our tests."], "structure": {"cell": {"a": 6.656, "b": 7.651, "c": 7.798, "alpha": 95.67, "beta": 94.68, "gamma": 96.46}, "sites": [["C", "2i", 0.0239, 0.343, 0.3318], ["C", "2i", 0.0508, 0.8237, 0.6258], ["C", "2i", 0.1078, 0.5684, 0.7725], ["C", "2i", 0.1791, 0.3219, 0.9157], ["C", "2i", 0.2327, 0.4105, 0.4013], ["C", "2i", 0.2441, 0.906, 0.6797], ["C", "2i", 0.3036, 0.6491, 0.8263], ["C", "2i", 0.3523, 0.9577, 0.2134], ["C", "2i", 0.3723, 0.8157, 0.7806], ["H", "2i", 0.0524, 0.1121, 0.4539], ["H", "2i", 0.0977, 0.1964, 0.9387], ["H", "2i", 0.1942, 0.9366, 0.1608], ["H", "2i", 0.2288, 0.4007, 0.0393], ["H", "2i", 0.3095, 0.2975, 0.8443], ["H", "2i", 0.2931, 0.0359, 0.6436], ["H", "2i", 0.361, 0.9647, 0.3544], ["H", "2i", 0.4089, 0.5844, 0.9032], ["H", "2i", 0.43, 0.8489, 0.1614], ["H", "2i", 0.4525, 0.5963, 0.4124], ["O", "2i", 0.0396, 0.4076, 0.8148], ["O", "2i", 0.3114, 0.5599, 0.3505], ["O", "2i", 0.33, 0.3286, 0.503], ["O", "2i", 0.435, 0.1215, 0.1593]], "relaxed_in": "r²SCAN+rVV10", "starting_structure": "a measured one from the Crystallography Open Database"}, "values": {"gap_slope_with_pressure_meV_per_GPa": -84.5, "gap_slope_with_log_volume_eV": 1.22, "least_direct_gap_slope_with_log_volume_eV": 1.31, "hydrostatic_bulk_modulus_GPa": 14.5}, "ground_state": {"method": "r²SCAN+rVV10", "program": "dft", "energy_above_hull_meV_per_atom": 214, "band_gap_eV": 3.38, "magnetic_order": "none"}, "notes_on_the_results": {"notes": ["With 2% less and more volume (steps of 0.02 in ln V), and the shape and atoms relaxed, the pressure changes by +0.31 and −0.26 GPa, which is a bulk modulus of 14.5 GPa. Each 1% of volume changes a by 0.28%, b by 0.39% and c by 0.36%, and the angles too.", "The r²SCAN+rVV10 gap changes by −25 meV when squeezed and by +24 meV when stretched, so dE/d ln V is 1.22 eV and dE/dP is −84.5 meV per GPa.", "The least direct gap changes by −27 meV when squeezed and by +25 meV when stretched, so its dE/d ln V is 1.31 eV and its dE/dP is −90.3 meV per GPa."]}, "run_times": {"this_property": ["r²SCAN+rVV10 relaxation in a fixed cell, 11 runs (46 atoms, 120 k-points): from 23 s (6 steps) to 1.9 min (10 steps) on 16 vCPUs, summing to 9.8 min.", "r²SCAN+rVV10 single point with band energies, 3 runs (46 atoms, 24 k-points, bands at 52 k-points): 12 to 20 s each on 16 vCPUs (Intel Xeon), summing to 48 s.", "Together these used 2.8 vCPU-hours."]}}